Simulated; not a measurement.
{"formula": "WMoNi4", "space_group": "Pmmm", "property": "relaxed structure and formation energy", "method": {"name": "r²SCAN", "program": "dft", "known_error": "On alloys and other crystals with few anions or none in our tests, it missed measured formation enthalpies by 0.05 eV per atom and volumes by 1.5% on average. Its competing phases and elements may have used any of our builds. Put on one zero, their energies agreed within 0.13 meV per atom in nine of ten, but about one magnetic run in fifty ended in another state."}, "notes": ["A learned potential took the relaxation's first steps, and DFT finished it. No distortion of lower symmetry was looked for, except any that an order of spins or orbitals brings, so the crystal may be unstable against one.", "The values with spin–orbit coupling rest on a further run, with no atom moved. All the others leave it out.", "The hull is built from a list of measured and predicted phases of these elements, in the same method. Most of those were relaxed by a learned potential and then loosely by DFT, which in a few left the potential's cell as it was.", "In our tests the cohesive energies of 22 transition metals missed by 0.4 eV per atom on average, and a compound carries its elements' errors in proportion.", "The states at the Fermi level are averaged over about 0.1 eV.", "A label such as Ni1 counts that element's sites, in the structure's order.", "The formation energy is relative to bcc W, bcc Mo and ferromagnetic fcc Ni.", "Our list of phases has no other structure of this formula, so none was compared."], "structure": {"cell": {"a": 2.617, "b": 3.617, "c": 7.648}, "sites": [["W", "1a", 0, 0, 0], ["Mo", "1h", 0.5, 0.5, 0.5], ["Ni", "2q", 0, 0, 0.3304], ["Ni", "2t", 0.5, 0.5, 0.169]], "relaxed_in": "r²SCAN", "before_relaxation": {"source": "a calculated one from the Alexandria database", "space_group": "Pmmm", "cell": {"a": 2.649, "b": 3.65, "c": 7.73}, "sites": [["W", "1a", 0, 0, 0], ["Mo", "1h", 0.5, 0.5, 0.5], ["Ni", "2q", 0, 0, 0.3307], ["Ni", "2t", 0.5, 0.5, 0.1685]]}}, "values": {"formation_energy_eV_per_atom": -0.039, "energy_above_hull_meV_per_atom": 19, "cohesive_energy_eV_per_atom": 5.41, "band_gap_eV": 0.0, "states_at_fermi_level_per_eV_per_atom": 0.63, "unenhanced_sommerfeld_coefficient_mJ_per_K2_per_mol_of_atoms": 1.49, "density_g_per_cm3": 11.8, "volume_Å3_per_atom": 12.07, "magnetic_order": "none", "formation_energy_with_spin_orbit_eV_per_atom": -0.033, "band_gap_with_spin_orbit_eV": 0.0, "states_at_fermi_level_with_spin_orbit_per_eV_per_atom": 0.63, "dimensions_of_bonding": 3, "is_polar": false, "nearest_neighbours_Å": {"Mo–Ni": 2.53, "W–Ni": 2.53}, "neighbours": {"W": "10 Ni (2 at 2.53 and 8 at 2.58 Å) and 2 W at 2.62 Å [cuboctahedron]", "Mo": "10 Ni (2 at 2.53 and 8 at 2.58 Å) and 2 Mo at 2.62 Å [cuboctahedron]", "Ni1": "1 W at 2.53 Å, 7 Ni (4 at 2.55, 1 at 2.59 and 2 at 2.62 Å) and 4 Mo at 2.58 Å [cuboctahedron]", "Ni2": "1 Mo at 2.53 Å, 7 Ni (4 at 2.55, 1 at 2.58 and 2 at 2.62 Å) and 4 W at 2.58 Å [cuboctahedron]"}, "lowest_mixture_of_other_formulas": [{"formula": "WNi3", "space_group": "Pmmn", "share_of_atoms": 0.444, "formation_energy_eV_per_atom": -0.068, "structure_is_by_analogy": true}, {"formula": "WMoNi6", "space_group": "Pmm2", "share_of_atoms": 0.444, "formation_energy_eV_per_atom": -0.062, "structure_is_from": "OQMD"}, {"formula": "Mo", "share_of_atoms": 0.111}], "energy_above_that_mixture_meV_per_atom": 19}, "notes_on_the_results": {"notes": ["No lower state came from starting with parallel or opposed spins."]}, "run_times": {"relaxation_and_ground_state": ["The learned potential PET-OMat, first guess at the structure, which DFT may not use (6 atoms): 8 s on 4 vCPUs (AMD EPYC).", "r²SCAN single point, 12 runs: from 6 s (6 atoms, 448 k-points, light settings) to 21 s (12 atoms, 224 k-points, spin-polarised, light settings) on 4 vCPUs (AMD EPYC), summing to 2.4 min.", "r²SCAN single point (12 atoms, 256 k-points, spin-polarised, light settings): 10 s on 16 vCPUs (AMD EPYC).", "r²SCAN relaxation (6 atoms, 528 k-points, 6 steps): 18 s on 4 vCPUs (AMD EPYC).", "r²SCAN single point with band energies (6 atoms, 616 k-points, bands at 489 k-points): 6 s on 16 vCPUs (AMD EPYC).", "r²SCAN single point with density of states (6 atoms, 256 k-points, 2,048-point k-mesh for the density of states): 14 s on 4 vCPUs (AMD EPYC).", "r²SCAN+SOC single point with density of states (6 atoms, 256 k-points, 2,048-point k-mesh for the density of states): 24 s on 16 vCPUs (AMD EPYC).", "Together these used 23 vCPU-minutes."]}}